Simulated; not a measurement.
{"formula": "CoMoPoO6", "space_group": "P2_12_12", "property": "refractive index and optical absorption", "method": {"name": "r²SCAN+U+rVV10 by independent particles, moved to HSE06's gap, without excitons, local fields, phonons or spin–orbit coupling", "program": "dft", "known_error": "We have no test on magnets, and in our tests on 54 other crystals with direct gaps over 1.2 eV, it missed the refractive index measured below the gap by 3% on average."}, "notes": ["In a magnet one shift for all transitions is crude, and those within an ion's own shell, which colour many such crystals, are missing. Local fields would lower the index and the absorption most for light polarised perpendicular to its layers. In our tests on four layered semiconductors, that index less the one within the layers was 0.2 to 0.6 too high, so a large birefringence may be half the real one, and a small one many times too small or of the wrong sign. If p, d or f levels of Po form a band edge, spin–orbit coupling mixes them, which can brighten a weak or forbidden transition, though not one that parity forbids, and can shrink the spread between polarisations.", "Spin–orbit coupling, which is left out, narrows the band gap by an estimated 0.08 eV, and may move the onsets by as much.", "The onsets share the error of HSE06's gap. In our tests on 44 magnetic insulators of 3d metals, HSE06 missed the measured gap, mostly an edge of absorption, by 0.7 eV on average, and was usually too wide.", "Coordinates of k are in the reciprocal axes of the conventional cell.", "The remaining notes are on the crystal's structure and ground state.", "Nearly all the compounds of Po from which the hull is built are copies of like elements' compounds, so a missing competing phase is likelier than usual.", "In our tests on oxides, the gap in r²SCAN with a U missed measured ones by 0.5 eV on average, and was about as often too wide as too narrow.", "r²SCAN+U+rVV10 can choose the wrong magnetic order, or give one to a crystal that really has none."], "values": {"refractive_index_at_long_wavelengths": 2.28, "electronic_permittivity": 5.19, "refractive_index_at_589_nm": 2.38, "refractive_index_at_589_nm_by_polarisation": {"along a": 2.39, "along b": 2.44, "along c": 2.3}, "birefringence_at_long_wavelengths": 0.12, "birefringence_at_589_nm": 0.141, "abbe_number": 17, "onset_of_direct_absorption_at_1_per_μm_eV": 3.3, "onset_above_band_gap_eV": 0.27, "onset_of_direct_absorption_at_10_per_μm_eV": 3.99, "direct_absorption_at_589_nm_per_μm": 0, "efficiency_of_an_ideal_solar_cell_0.5_μm_thick_by_direct_absorption_percent": 2.1}, "structure": {"cell": {"a": 5.109, "b": 5.3, "c": 8.596}, "sites": [["Co", "2a", 0, 0, 0.0213], ["Mo", "2b", 0, 0.5, 0.6935], ["Po", "2b", 0, 0.5, 0.2665], ["O", "4c", 0.1539, 0.7076, 0.5677], ["O", "4c", 0.2303, 0.3099, 0.1136], ["O", "4c", 0.246, 0.8213, 0.2042]], "relaxed_in": "r²SCAN+U+rVV10 (U = 2.3 eV on Co and 2.7 eV on Mo)", "starting_structure": "a guess, made by putting other elements into another crystal's structure, with its cell estimated from like compounds, by learned potentials and a fit to DFT's volumes"}, "ground_state": {"method": "r²SCAN+U+rVV10", "program": "dft", "energy_above_hull_meV_per_atom": 32, "magnetic_order": "antiferromagnetic"}, "notes_on_the_results": {"notes": ["Every transition is moved up by 0.67 eV, which makes the least direct gap 3.24 eV, as in HSE06. The band gap in HSE06 is 3.03 eV, and without phonons nothing is absorbed between the two.", "The transition across r²SCAN+U+rVV10's least direct gap, at the zone-boundary point k = (0.5, 0, 0), is weak: its Kane energy 2|p|²/m is 0.05 eV, as a mean over polarisations (0.03 along a, 0.12 along b and 0.00 along c). The first transition at that point whose mean Kane energy is 1 eV or more lies 1.42 eV higher.", "Some polarisation reaches 1 per μm at 3.26 eV, and at 3.36 eV all of them do, a spread of 0.10 eV. By axis, it is first reached at 3.36 eV along a, 3.26 eV along b and 3.34 eV along c.", "Up to 10 eV, the mean ε₂, smoothed by 0.1 eV, has a peak of 7.1 at 8.0 eV.", "Sunlight (AM1.5G) offers 1.7 mA/cm² above the band gap of 3.03 eV, of which a film 500 nm thick on a mirror, with no reflection at its front, absorbs 0.8 by direct transitions. With only the radiative loss of a perfect absorber with that gap, a film's efficiency would be 2.1%."]}, "run_times": {"this_property": ["HSE06 single point with band energies (18 atoms, 32 k-points, bands at 2 k-points, spin-polarised): 97 s on 16 vCPUs (Intel Xeon).", "r²SCAN+U+rVV10 single point with independent-particle optics, 2 runs (18 atoms, 150 k-points, spin-polarised): 91 s (1 k-point for the optics, 48 empty bands) and 19 min (72 empty bands, k·p interpolation between the k-points) on 16 vCPUs (Intel Xeon).", "Together these used 5.9 vCPU-hours."]}}